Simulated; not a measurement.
{"formula": "C10H14N8O4S2", "space_group": "P2_1/c", "property": "point defect", "of": {"defect": "H vacancy", "site": ["H", "4e", 0.429, 0.1065, 0.4163]}, "method": {"name": "DD-RSH-CAM supercell at one k-point, with the atoms held where r²SCAN+rVV10 left them after a search in PBEsol, and corrected for its size", "program": "VASP 6.6.1, with our DFT code for the band gap and the permittivities, and pydefect 0.10.1 for the correction"}, "notes": ["VASP then ran DD-RSH-CAM on four of the defect's structures and on the perfect cell, with the atoms held. Those are the states that were stable in r²SCAN or might become so, and the hybrid hasn't tested any other charge. The valence-band top is the perfect cell's highest level, moved by r²SCAN's step from its k-point to the true top, and the gap of 7.0 eV is DD-RSH-CAM's by our DFT code. DD-RSH-CAM's share of exact exchange falls from 100% at short range to 36% at long range, which is the inverse of the crystal's electronic permittivity, and is half way between at 0.4 Å.", "Only the nearest neighbours are listed, so longer bonds may be left out.", "The remaining notes are on the crystal's structure and ground state.", "In a crystal of molecules, the gap in r²SCAN+rVV10 was typically 35 to 45% narrower than by G₀W₀ in our tests."], "caution": "Some of these results are doubtful; see the notes after them.", "values": {"host_band_gap_eV": 7.02, "stable_charges": [2, 1, 0, -1], "transition_levels": [{"charges": "+2/+1", "above_valence_band_eV": 0.15, "below_conduction_band_eV": 6.87}, {"charges": "+1/0", "above_valence_band_eV": 1.37, "below_conduction_band_eV": 5.64}, {"charges": "0/-1", "above_valence_band_eV": 3.85, "below_conduction_band_eV": 3.17}]}, "structure": {"cell": {"a": 6.108, "b": 11.164, "c": 10.744, "beta": 93.08}, "sites": [["C", "4e", 0.0303, 0.2206, 0.4942], ["C", "4e", 0.2488, 0.5987, 0.0081], ["C", "4e", 0.3207, 0.0551, 0.1563], ["C", "4e", 0.3888, 0.1596, 0.0785], ["C", "4e", 0.4537, 0.5379, 0.0511], ["H", "4e", 0.0957, 0.7135, 0.2518], ["H", "4e", 0.1479, 0.0076, 0.2939], ["H", "4e", 0.2748, 0.6925, 0.6913], ["H", "4e", 0.3835, 0.2433, 0.1304], ["H", "4e", 0.4209, 0.0169, 0.6326], ["H", "4e", 0.429, 0.1065, 0.4163], ["H", "4e", 0.4495, 0.6417, 0.4546], ["O", "4e", 0.1641, 0.0787, 0.2316], ["O", "4e", 0.4067, 0.5434, 0.6483], ["N", "4e", 0.0445, 0.1614, 0.5999], ["N", "4e", 0.1339, 0.5847, 0.9023], ["N", "4e", 0.151, 0.6839, 0.0765], ["N", "4e", 0.2246, 0.7201, 0.1957], ["S", "4e", 0.2074, 0.1726, 0.9388]], "relaxed_in": "r²SCAN+rVV10", "starting_structure": "a measured one from the Crystallography Open Database"}, "ground_state": {"method": "r²SCAN+rVV10", "program": "our DFT code", "energy_above_hull_meV_per_atom": 243, "magnetic_order": "none"}, "notes_on_the_results": {"notes": ["Charges from +3 to −1 were calculated, in a supercell of 152 atoms whose images lie 12.1 Å apart. There, at one mean-value k-point, away from Γ, VASP relaxed eleven defect structures with PBEsol, and then, with r²SCAN+rVV10, the best at each charge that the defect held. A relaxation stops, often at its first step in the second functional, once it is predicted to gain under 4 meV more in the first or 8 meV in the second, and that gain is counted. One that runs out of steps may have up to 50 meV left. The size correction (after Kumagai and Oba) uses a static permittivity of 3.3 to 4.2 by axis. Of two sites it is on the one that is lowest at a charge of +1, by 0.40 eV in PBEsol. Its other charges were started only there, and on another site its levels may differ. Of the seven sites that H has, only three were calculated.", "As the Fermi level rises through the gap, the defect's charge goes from +2 to +1, then 0, then −1. (+2/+1) lies 0.15 eV above the valence-band top and 6.87 eV below the conduction-band bottom. (+1/0) lies 1.37 eV above the valence-band top and 5.64 eV below the conduction-band bottom. (0/−1) lies 3.85 eV above the valence-band top and 3.17 eV below the conduction-band bottom.", "Counting from the valence-band top, the study from r²SCAN+rVV10's energies, in HSE06's gap of 5.0 eV, has (+1/0) at 0.59 eV; (0/−1) at 2.73 eV. That puts (+1/0) 4.40 eV and (0/−1) 2.26 eV below HSE06's conduction-band bottom.", "At a charge of +1, its nearest C (at first 1.09 Å away) moves about 0.25 Å outwards. At a charge of +2, with one unpaired electron and 67% of the atoms' spin on one S and one N, its nearest C (at first 1.09 Å away) moves about 0.3 Å outwards. At a charge of 0, with one unpaired electron and 63% of the atoms' spin on one C and one N, one H atom nearby moves 1.2 Å, to lie between two empty sites, and then has 1 C at 1.08 Å. At a charge of −1, one H atom nearby moves 1.3 Å, to lie between two empty sites, and then has 1 C at 1.08 Å.", "At a charge of +2, DD-RSH-CAM leaves a force of 1.8 eV/Å, net of any in the perfect cell, on an atom, so that state might gain up to some tenths of an eV by relaxing.", "It didn't settle on every site, so a lower one may have been missed. That near the valence-band top, and at so high a charge, (+2/+1) may not lie in the gap at all, given the error of the correction for the cell's size.", "In the study in r²SCAN, the last hole at a charge of +2 and +1 is bound hardly more deeply, if at all, than one that traps itself in the perfect crystal, which gains 0.64 eV with its self-interaction avoided. So it may belong or pass to the host, and those charges may not be stable. In our tests on nine oxides of Zn, Cd or main-group metals, DD-RSH-CAM's gap was always wider than the measured one, by 0.7 eV on average. So this gap may be too wide, and levels may lie nearer one edge or both than is given.", "The remaining notes are on the crystal's structure and ground state.", "Its volume ends 6% smaller than in the measured structure from which it began. The calculation leaves out thermal and zero-point expansion."], "on_the_method": {"known_error": "This sort of defect wasn't checked systematically, but donors' levels deeper than 0.1 eV were 0.4 eV from measured ones on average, and anion vacancies' 0.2 eV."}}, "run_times": {"this_property": ["Our DFT code, r²SCAN DFPT permittivity and Born charges with their ground state (76 atoms, 16 k-points, further k-points of its own for the field's response): 68 s on 16 vCPUs (Intel Xeon).", "Our DFT code, RPA@r²SCAN dielectric matrix at one q-point with its ground state (76 atoms, 2 k-points, 3,052 empty bands, 100 eV screening cutoff): 2.9 min on 16 vCPUs (AMD EPYC).", "Our DFT code, DD-RSH-CAM single point (76 atoms, 12 k-points): 3.4 min on 32 vCPUs (Intel Xeon).", "Our DFT code, DD-RSH-CAM's screened stand-in single point with band energies (76 atoms, 12 k-points, bands at 2 k-points): 4.9 min on 32 vCPUs (Intel Xeon).", "Our DFT code, r²SCAN single point, 2 runs (76 atoms): 15 s (16 k-points) and 33 s (54 k-points) on 16 vCPUs (Intel Xeon).", "Our DFT code, r²SCAN single point with band energies, 4 runs (76 atoms): from 27 s (16 k-points, bands at 26 k-points) to 85 s (16 k-points, bands at 64 k-points) on 16 vCPUs (Intel Xeon), summing to 3.3 min.", "Our DFT code, HSE06 single point with band energies (76 atoms, 12 k-points, bands at 2 k-points): 3.6 min on 32 vCPUs (Intel Xeon).", "Our DFT code, r²SCAN DFPT Γ-point phonons, permittivity and Born charges with their ground state (76 atoms, 16 k-points, further k-points of its own for the field's response): 3.4 min on 16 vCPUs (AMD EPYC).", "pydefect, finite-size charge corrections, 14 runs: 2 to 5 s each on 4 vCPUs, summing to 38 s.", "Its runs, timed or not, include those on the perfect crystal, and the semilocal search for the defect's structures."]}}